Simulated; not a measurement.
{"formula": "Pd4AgAu", "space_group": "P2/c", "property": "magnetic ground state among collinear orders", "method": {"name": "r²SCAN", "program": "dft", "known_error": "On metals with no moment on V to Ni or in an f shell in our tests, it told rightly whether a magnet has a net moment or is an antiferromagnet in 4 of 7, gave moments to 7 of 18 that have no magnetic order, and made weak magnets' moments several times too large. Its competing phases and elements may have used any of our builds. Put on one zero, their energies agreed within 0.13 meV per atom in nine of ten, but about one magnetic run in fifty ended in another state."}, "notes": ["The moments are spins alone, and a site's is that within a sphere whose radius is about 0.4 of its atom's shortest bond.", "A label such as Pd1 counts that element's sites, in the structure's order.", "The values with spin–orbit coupling rest on a further run, with no atom moved and the spins started along c. All the others leave it out."], "caution": "Some of these results are doubtful; see the notes after them.", "values": {"magnetic_order": "ferromagnetic", "kind_of_order_is_decided_in_this_method": false, "net_moment_μB_per_formula_unit": 0.51, "magnetisation_T": 0.063, "site_moments_μB": {"Pd1": 0.13, "Pd2": 0.13}, "spin_polarisation_at_fermi_level_percent": -51, "with_spin_orbit": {"net_spin_moment_μB_per_formula_unit": 0.0}, "without_it_on_the_same_k_points": {"net_spin_moment_μB_per_formula_unit": 0.34}, "list_of_orders": [{"order": "parallel spins", "energy_meV_per_magnetic_atom": 0}, {"order": "no moments", "energy_meV_per_magnetic_atom": 0.8}]}, "structure": {"cell": {"a": 7.266, "b": 4.872, "c": 5.405, "beta": 98.61}, "sites": [["Pd", "4g", 0.1656, 0.0838, 0.414], ["Pd", "4g", 0.3332, 0.4133, 0.087], ["Ag", "2e", 0, 0.5861, 0.25], ["Au", "2f", 0.5, 0.9093, 0.25]], "relaxed_in": "r²SCAN", "starting_structure": "a calculated one from the Alexandria database"}, "ground_state": {"method": "r²SCAN", "program": "dft", "energy_above_hull_meV_per_atom": 43}, "notes_on_the_results": {"notes": ["By their coarse meshes of k-points, the list's energies can be several meV off.", "The polarisation is averaged over about 0.1 eV, and is negative since it favours the minority spin.", "The magnetic order is undecided, since the lowest states are too close to rank with confidence. One of them has no moments, and the values are for another. DFT often gives a metal weak moments that the real one lacks, so this one's may not be real.", "This is the lowest state found from seven collinear starts. The list's distances and energies, per Pd, are from rougher runs with fewer k-points, on the structure relaxed from parallel spins. With the full k-points, and relaxed only where that promised a gain, the best other state lies 1.1 meV per Pd higher.", "Its states at the Fermi level have no value with spin–orbit coupling, since the ground state and the further runs with it and without it don't all have the same net moment, which may or may not be the coupling's doing.", "The moments vanish in a run with spin–orbit coupling, so the magnetic order that is given may exist only without it."]}}